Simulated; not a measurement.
{"formula": "KCd(NO2)3", "space_group": "R3", "property": "a calculation that gave no result", "of": {"calculation": "a switching path"}, "method": {"name": "a switching path, for the crystal as relaxed in r²SCAN", "program": "The DFT code for the ground state"}, "notes": ["The remaining notes are on the crystal's structure and ground state.", "The gap in r²SCAN is typically 20 to 30% too narrow, by our tests."], "caution": "The crystal's structure or ground state is in some doubt; see the notes after the results.", "structure": {"cell": {"a": 7.589, "c": 9.032}, "sites": [["K", "3a", 0, 0, 0], ["Cd", "3a", 0, 0, 0.4726], ["N", "9b", 0.1676, 0.3882, 0.317], ["O", "9b", -0.0004, 0.2331, 0.289], ["O", "9b", 0.1146, 0.7385, 0.4253]], "relaxed_in": "r²SCAN", "starting_structure": "a measured one from the Crystallography Open Database"}, "ground_state": {"method": "r²SCAN", "program": "dft", "energy_above_hull_meV_per_atom": 112, "magnetic_order": "none"}, "notes_on_the_results": {"notes": ["The polarisation would be the change from a reference, a non-polar structure halfway to the reversed crystal, and each near one that DFT was given couldn't be relaxed, or changed too far as it relaxed. The search went on to far references, which take a large shear, or a shift of over 1.2 Å for some atom or 0.56 Å as a root mean square, but any that DFT was given couldn't be relaxed, or changed too far as it relaxed. Of three far references that were found, DFT was given only the nearest two.", "The remaining notes are on the crystal's structure and ground state.", "Learned potentials relaxed some other structures of this formula and put them higher, and DFT didn't calculate them, so one may still be lower."]}, "run_times": {"this_calculation": ["r²SCAN relaxation, 2 runs (11 atoms, 54 k-points): 38 s (19 steps) and 62 s (32 steps) on 4 vCPUs (AMD EPYC).", "r²SCAN relaxation, 5 runs (11 atoms): from 10 s (6×6×6 k-mesh, 5 steps) to 32 s (54 k-points, 30 steps) on 16 vCPUs (AMD EPYC), summing to 1.7 min.", "r²SCAN single point, 2 runs (11 atoms): 7 s (8×8×8 k-mesh) and 15 s (600 k-points) on 16 vCPUs (AMD EPYC).", "The learned potential PET-OMat, screening of polarisation-switching paths (11 atoms, 3 paths): 25 s on 4 vCPUs (Intel Xeon).", "Together these used 41 vCPU-minutes."]}}